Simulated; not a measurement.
{"formula": "SrCaSn2O6", "space_group": "Pmn2_1", "property": "surface energy and band edges", "of": {"face": "(1 1 0)", "termination": "Sr (out of SrO), with O at 0.20 Å, O (out of SrO) at 0.30 Å and O at 0.60 Å beneath it as cut"}, "method": {"name": "r²SCAN on a slab, with HSE06 for the band edges that are marked so", "program": "dft", "known_error": "In our tests on ten faces, ionisation energies were on average 0.4 eV off in HSE06 and 0.8 in r²SCAN, and up to 1.1 and 1.7 too low (MgO), and seven faces' affinities 0.3 and 0.4 eV off on average, and up to 0.9 and 1.2; the surface energy is untested."}, "notes": ["The band edges are the crystal's own, and leave out the face's states in the gap.", "The cut isn't flat, but goes round some atoms.", "The cut breaks 14.5 Sr–O (2.62 to 2.83 Å), 10.9 Sn–O (2.06 to 2.07 Å) and 3.6 Ca–O (2.84 Å) bonds per nm², for the two new faces together.", "The slab is bare and stoichiometric. A learned potential (PET-OMat) chose its cut and starting positions, from which r²SCAN relaxed it, with its middle held. A reconstruction may have been missed.", "The values leave out spin–orbit coupling.", "The remaining notes are on the crystal's structure and ground state.", "The gap in r²SCAN is typically 20 to 30% too narrow, by our tests."], "caution": "Some of these results are doubtful; see the notes after them.", "values": {"surface_energy_J_per_m2": 1.6, "ionisation_energy_eV": 6.51, "electron_affinity_eV": 3.6, "ionisation_energy_hse06_eV": 7.28, "electron_affinity_hse06_eV": 3.45, "gap_at_face_eV": 2.14, "filled_surface_states_above_valence_top_eV": 0.63, "empty_surface_states_below_conduction_bottom_eV": 0.14, "tensile_surface_stress_averaged_over_directions_N_per_m": 0.7, "outer_atoms_move_out_from_slab_middle_A": {"Sr": 0.0}}, "structure": {"cell": {"a": 7.989, "b": 5.718, "c": 5.622}, "sites": [["Sr", "2a", 0, 0.218, 0], ["Ca", "2a", 0, 0.698, 0.4785], ["Sn", "4b", 0.2493, 0.7526, 0.9925], ["O", "2a", 0, 0.2821, 0.5675], ["O", "2a", 0, 0.7719, 0.8938], ["O", "4b", 0.2009, 0.9524, 0.2926], ["O", "4b", 0.2068, 0.4676, 0.2087]], "relaxed_in": "r²SCAN", "starting_structure": "a calculated one from the Open Quantum Materials Database", "slab": {"atoms": 100, "thickness_A": 23.2, "surface_cell": {"a": 5.62, "b": 9.82, "gamma": 90.0}}}, "ground_state": {"method": "r²SCAN", "program": "dft", "energy_above_hull_meV_per_atom": 10, "magnetic_order": "none"}, "notes_on_the_results": {"notes": ["Relaxing moves O atoms by up to 1.2 Å, so the values are of a face that has rearranged, and may no longer end as it was cut."]}, "run_times": {"this_property": ["The learned potential PET-OMat, first guess at the structure, which DFT may not use (20 atoms): 9 s on 4 vCPUs (Intel Xeon).", "The learned potential PET-OMat, screening and relaxations of candidate slabs, 4 runs (at most 128 atoms): from 93 s (1 face) to 9.6 min (12 faces) on 16 vCPUs (AMD EPYC), summing to 16 min.", "r²SCAN single point, 10 runs (cell with vacuum): from 18 s (40 atoms, 9 k-points) to 53 s (100 atoms, 12 k-points) on 16 vCPUs, summing to 5.3 min.", "r²SCAN single point, 8 runs: from 17 s (20 atoms, 72 k-points) to 54 s (40 atoms, 12 k-points, cell with vacuum) on 4 vCPUs (AMD EPYC), summing to 4.1 min.", "r²SCAN relaxation in a fixed cell, 8 runs (cell with vacuum): from 22 s (40 atoms, 9 k-points, 6 steps) to 65 s (100 atoms, 6 k-points, 8 steps) on 16 vCPUs, summing to 4.4 min.", "r²SCAN single point with band energies, 4 runs (cell with vacuum): from 43 s (60 atoms, 12 k-points, bands at 22 k-points) to 2.3 min (100 atoms, 12 k-points, bands at 18 k-points) on 16 vCPUs (AMD EPYC), summing to 6.0 min.", "r²SCAN single point with band energies, 2 runs (20 atoms, bands at 1 k-point): 13 s (32 k-points) and 15 s (36 k-points) on 4 vCPUs (AMD EPYC).", "HSE06 single point with band energies (20 atoms, 32 k-points, bands at 1 k-point): 26 s on 16 vCPUs (AMD EPYC).", "HSE06 single point, 4 runs (cell with vacuum): from 51 s (40 atoms, 6 k-points) to 2.1 min (60 atoms, 6 k-points) on 16 vCPUs (AMD EPYC), summing to 5.0 min.", "Together these used 10 vCPU-hours.", "These runs were for 5 cuts of its faces together."]}}